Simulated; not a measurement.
{"material": "HfO2 with Si on 6.25% of the cation sites, with the dopants filling adjacent cation planes in turn, normal to the polar phase's c axis, stress-free", "wanted": "its permittivity, stiffness and piezoelectric constants", "series": ["HfO2 with 2 Si on cation sites, in a cell of 32 formula units, stress-free: the dopants' arrangement changes", "HfO2 with 2 X on cation sites, in a cell of 32 formula units, with the dopants filling adjacent cation planes in turn, normal to the polar phase's c axis, stress-free: the element X changes", "HfO2 with n Si on cation sites, in a cell of 32 formula units, with the dopants filling adjacent cation planes in turn, normal to the polar phase's c axis, stress-free: the number n changes"], "method": "Plane-wave PAW DFT in our DFT code, at 0 K, in a neutral periodic cell of 32 formula units, Hf30Si2O64, with a smooth cutoff centred at 570 eV (510 in HSE06). Structures were searched with the learned potential PET-MAD, and relaxed on the forces of r²SCAN+rVV10. The search for the tetragonal phase leans against forms in which Hf and Zr lose their eighth bond, so such a form can lie lower. The cell's edges are relaxed and its angles held, but for the monoclinic one. Values in r²SCAN, PBEsol, LDA and HSE06 are each relaxed again in that functional, on its own lattice. Gaps are between the last filled and the first empty level on four k-points that include Γ, after a search for lower electronic states. Optical permittivities and Born charges are by perturbation theory, on k-points that our DFT code refines. The ions' harmonic response, the stiffness and the Berry phases are by finite differences on the k-point (¼, ¼, ¼), and in HSE06 on those four points.", "definitions": "Permittivities are relative and at fixed strain, stiffnesses are at fixed field, and piezoelectric constants are the proper ones. All are those of one domain, with no part from moving walls, hopping defects or a change of phase. Axes 1, 2 and 3 are x, y and z, which lie along or near each cell's a, b and c. In the polar phase a is the long axis, and c points along the polarisation as counted from the fluorite structure. The tetragonal phase has a cell like the fluorite's, and its fourfold axis is that of its largest shift, which is usually a. d33f is along c, with the plane across it clamped. A mean is a third of the trace. The effective polar frequency is that at which one vibration with all the Born charges' strength would give the ions' part of the permittivity. The shifts are means along axis 3, for a field or a strain along it, and linearity is tested only there. Coordinations are Hoppe's effective ones.", "known_errors": ["Mean errors of r²SCAN+rVV10 against measurements at room temperature, with marks that were set beforehand: monoclinic and polar fluorites' static permittivity, 17% on 4 values (mark 25%); bulk yttria-stabilised zirconia's static permittivity, 21% on 4 values (mark 20%) and 44% on 1 change with doping, which misses; doped tetragonal and cubic films' static permittivity, 41% on 6 values (mark 25%), which misses; yttria-stabilised zirconia's optical permittivity, 9% on 1 value (mark 10%).", "For HfO2 and its alloys alone, the sizes were off by these amounts: static permittivity −31 to +145% (8 values).", "For ZrO2 and its alloys alone, the sizes were off by these amounts: static permittivity −11 to +27% (6 values); optical permittivity +9% (1 value).", "Laboratories differ by up to about half on these permittivities. Stiffnesses, piezoelectric constants, strained films and uncompensated vacancies weren't checked against measurements.", "Against denser k-meshes, in one or two doped cells, the semilocal permittivities, stiffnesses and e33 moved by 0.2% at most, and the shears' e by under 2%, but the one k-point splits tetragonal HfO2's two equal principal values by up to 6%.", "In 16 polar cells VASP, along our DFT code's patterns of shifts, differed on average by 2.9% in the ions' part of ε33, 3.7% in e33 and 0.6% in C33.", "In 3 doped hafnias, the standard deviation between two or three quasi-random arrangements was 0 to 2% in the monoclinic phase's mean static permittivity, 1 to 5% in the polar one's, 18 to 39% in the tetragonal one's and 7 to 43% in e33.", "In 5 doped zirconias, the standard deviation between two or three quasi-random arrangements was 0 to 1% in the monoclinic phase's mean static permittivity, 1 to 10% in the polar one's, 2 to 7% in the tetragonal one's and 3 to 32% in e33."], "doubts": ["Some of these results are doubtful; see the notes after them."], "phases": {"polar orthorhombic (Pca2₁)": {"mean_static_permittivity": {"r²SCAN+rVV10": 21.8, "r²SCAN": 22.7, "PBEsol": 23.0, "LDA": 21.8, "HSE06": 22.2}, "static_permittivity_11_22_33": {"r²SCAN+rVV10": [18.0, 23.2, 24.1], "r²SCAN": [18.5, 24.3, 25.4], "PBEsol": [19.1, 24.9, 25.0], "LDA": [18.3, 23.5, 23.5], "HSE06": [18.0, 23.3, 25.3]}, "mean_optical_permittivity": {"r²SCAN+rVV10": 4.61, "r²SCAN": 4.59, "PBEsol": 5.01, "LDA": 5.03, "HSE06": 4.31}, "e33_C_per_m2": {"r²SCAN+rVV10": -1.36, "r²SCAN": -1.39, "PBEsol": -1.29, "LDA": -1.36, "HSE06": -1.51}, "e31_C_per_m2": {"r²SCAN+rVV10": -2.01, "r²SCAN": -2.44, "PBEsol": -1.98, "LDA": -1.59, "HSE06": -2.64}, "e32_C_per_m2": {"r²SCAN+rVV10": -1.3, "r²SCAN": -1.35, "PBEsol": -1.28, "LDA": -1.26, "HSE06": -1.37}, "e15_C_per_m2": {"r²SCAN+rVV10": -0.33, "r²SCAN": -0.42, "PBEsol": -0.34, "LDA": -0.23, "HSE06": -0.46}, "e24_C_per_m2": {"r²SCAN+rVV10": 0.55, "r²SCAN": 0.5, "PBEsol": 0.59, "LDA": 0.67, "HSE06": 0.4}, "d33_pm_per_V": {"r²SCAN+rVV10": -1.9, "r²SCAN": -1.7, "PBEsol": -1.7, "LDA": -2.1, "HSE06": -2.1}, "d31_pm_per_V": {"r²SCAN+rVV10": -5.0, "r²SCAN": -7.4, "PBEsol": -5.2, "LDA": -3.1, "HSE06": -8.8}, "d32_pm_per_V": {"r²SCAN+rVV10": -0.9, "r²SCAN": -0.6, "PBEsol": -1.0, "LDA": -1.3, "HSE06": -0.3}, "d15_pm_per_V": {"r²SCAN+rVV10": -5.7, "r²SCAN": -9.2, "PBEsol": -6.3, "LDA": -3.5, "HSE06": -12.1}, "d24_pm_per_V": {"r²SCAN+rVV10": 6.3, "r²SCAN": 5.8, "PBEsol": 7.2, "LDA": 7.8, "HSE06": 4.7}, "d33f_pm_per_V": {"r²SCAN+rVV10": -3.46, "r²SCAN": -3.58, "PBEsol": -3.46, "LDA": -3.43, "HSE06": -3.92}, "C11_C22_C33_GPa": {"r²SCAN+rVV10": [332, 392, 401], "r²SCAN": [298, 386, 393], "PBEsol": [318, 372, 382], "LDA": [363, 394, 403], "HSE06": [278, 384, 387]}, "C23_C13_C12_GPa": {"r²SCAN+rVV10": [134, 104, 132], "r²SCAN": [129, 88, 118], "PBEsol": [129, 103, 127], "LDA": [140, 123, 146], "HSE06": [123, 74, 110]}, "C44_C55_C66_GPa": {"r²SCAN+rVV10": [86, 59, 109], "r²SCAN": [83, 47, 102], "PBEsol": [80, 55, 103], "LDA": [85, 68, 114], "HSE06": [84, 40, 101]}, "Hill_bulk_and_shear_moduli_GPa": {"r²SCAN+rVV10": [206, 97], "r²SCAN": [191, 89], "PBEsol": [198, 91], "LDA": [219, 100], "HSE06": [181, 86]}, "gap_eV": {"r²SCAN+rVV10": 4.89, "r²SCAN": 4.91, "PBEsol": 4.32, "LDA": 4.28, "HSE06": 6.09}, "lattice_constants_A": {"r²SCAN+rVV10": [5.259, 5.003, 5.03], "r²SCAN": [5.282, 5.015, 5.045], "PBEsol": [5.256, 5.004, 5.029], "LDA": [5.202, 4.963, 4.985], "HSE06": [5.284, 5.018, 5.048]}, "what_explains_them_in_r²SCAN+rVV10": {"volume_per_cation_site_A3": 33.09, "density_g_per_cm3": 10.092, "by_element": {"Si": {"coordination": 5.0, "bond_A": 1.739, "bader_charge_e": 3.31, "mean_born_charge_e": 3.98, "shift_against_O_pm_per_MV_per_cm": 0.22, "shift_against_O_pm_per_percent_of_strain": -0.2}, "Hf": {"coordination": 6.5, "bond_A": 2.12, "bader_charge_e": 2.73, "mean_born_charge_e": 5.17, "shift_against_O_pm_per_MV_per_cm": 0.84, "shift_against_O_pm_per_percent_of_strain": -1.03}, "O": {"coordination": 3.1, "bond_A": 2.076, "bader_charge_e": -1.38, "mean_born_charge_e": -2.55}}, "largest_shear_stress_that_the_held_shape_leaves_GPa": 1.9, "anions'_mean_polar_shift_A": 0.242, "effective_polar_frequency_per_cm": 303, "ions'_part_of_the_permittivity_33": {"linear": 19.5, "between fields of ±1 MV/cm": 19.5}, "with_the_ions_clamped": {"e33_C_per_m2": 0.56, "C33_GPa": 471}, "ions'_part_of_e33_C_per_m2": {"linear": -1.92, "between strains of ±0.5%": -1.92}}}, "tetragonal (P4₂/nmc)": {"mean_static_permittivity": {"r²SCAN+rVV10": 39.2, "r²SCAN": 38.0, "PBEsol": 38.2, "LDA": 40.6, "HSE06": 33.2}, "static_permittivity's_principal_values": {"r²SCAN+rVV10": [19.2, 40.7, 57.6], "r²SCAN": [19.0, 40.7, 54.1], "PBEsol": [20.7, 39.1, 54.9], "LDA": [21.8, 39.1, 60.8], "HSE06": [19.9, 34.4, 45.2]}, "mean_optical_permittivity": {"r²SCAN+rVV10": 4.64, "r²SCAN": 4.62, "PBEsol": 5.04, "LDA": 5.07, "HSE06": 4.35}, "gap_eV": {"r²SCAN+rVV10": 4.94, "r²SCAN": 4.96, "PBEsol": 4.36, "LDA": 4.32, "HSE06": 6.13}, "lattice_constants_A": {"r²SCAN+rVV10": [5.191, 5.02, 5.045], "r²SCAN": [5.214, 5.031, 5.057], "PBEsol": [5.187, 5.02, 5.046], "LDA": [5.127, 4.981, 5.003], "HSE06": [5.206, 5.031, 5.064]}, "share_of_Hf_and_Zr_with_eight_bonds_of_those_that_vacancies_allow": {"r²SCAN+rVV10": 0.6, "r²SCAN": 0.6, "PBEsol": 0.6, "LDA": 0.6, "HSE06": 0.53}, "no_value": {"r²SCAN+rVV10": "It's unstable against some strain, so nothing that rests on its stiffness is given."}, "what_explains_them_in_r²SCAN+rVV10": {"volume_per_cation_site_A3": 32.87, "density_g_per_cm3": 10.159, "by_element": {"Si": {"coordination": 4.0, "bond_A": 1.663, "bader_charge_e": 3.31, "mean_born_charge_e": 3.84, "shift_against_O_pm_per_MV_per_cm": 0.12}, "Hf": {"coordination": 6.5, "bond_A": 2.127, "bader_charge_e": 2.74, "mean_born_charge_e": 5.22, "shift_against_O_pm_per_MV_per_cm": 3.64}, "O": {"coordination": 3.0, "bond_A": 2.066, "bader_charge_e": -1.39, "mean_born_charge_e": -2.57}}, "largest_shear_stress_that_the_held_shape_leaves_GPa": 1.1, "anions'_mean_tetragonal_shift_along_a_b_c_A": [0.31, 0.07, 0.0], "effective_polar_frequency_per_cm": 214, "ions'_part_of_the_permittivity_33": {"linear": 44.6, "between fields of ±1 MV/cm": 80.6}}}, "monoclinic (P2₁/c)": {"mean_static_permittivity": {"r²SCAN+rVV10": 17.0, "r²SCAN": 17.2, "PBEsol": 18.8, "LDA": 17.7, "HSE06": 16.7}, "static_permittivity's_principal_values": {"r²SCAN+rVV10": [14.4, 17.2, 19.6], "r²SCAN": [14.5, 17.3, 19.9], "PBEsol": [15.8, 18.8, 21.8], "LDA": [14.8, 17.8, 20.6], "HSE06": [14.2, 16.7, 19.1]}, "mean_optical_permittivity": {"r²SCAN+rVV10": 4.49, "r²SCAN": 4.46, "PBEsol": 4.88, "LDA": 4.91, "HSE06": 4.2}, "Hill_bulk_and_shear_moduli_GPa": {"r²SCAN+rVV10": [201, 91]}, "gap_eV": {"r²SCAN+rVV10": 4.63, "r²SCAN": 4.68, "PBEsol": 3.9, "LDA": 3.8, "HSE06": 5.82}, "lattice_constants_A": {"r²SCAN+rVV10": [5.322, 5.077, 5.104], "r²SCAN": [5.342, 5.095, 5.115], "PBEsol": [5.296, 5.069, 5.115], "LDA": [5.237, 5.021, 5.079], "HSE06": [5.34, 5.103, 5.115]}, "what_explains_them_in_r²SCAN+rVV10": {"angles_deg": [90.0, 90.0, 99.2], "volume_per_cation_site_A3": 34.04, "density_g_per_cm3": 9.81, "by_element": {"Si": {"coordination": 4.8, "bond_A": 1.777, "bader_charge_e": 3.29, "mean_born_charge_e": 4.25, "shift_against_O_pm_per_MV_per_cm": 0.42}, "Hf": {"coordination": 6.5, "bond_A": 2.112, "bader_charge_e": 2.72, "mean_born_charge_e": 5.1, "shift_against_O_pm_per_MV_per_cm": 0.5}, "O": {"coordination": 3.1, "bond_A": 2.077, "bader_charge_e": -1.38, "mean_born_charge_e": -2.52}}, "largest_shear_stress_that_the_held_shape_leaves_GPa": 1.8, "effective_polar_frequency_per_cm": 350, "ions'_part_of_the_permittivity_33": {"linear": 12.7, "between fields of ±1 MV/cm": 12.7}}}}, "changes": {"from": "HfO2 with Si on 6.25% of the cation sites, stress-free", "the polar phase's mean static permittivity": {"r²SCAN+rVV10": -1.7, "r²SCAN": -1.8, "PBEsol": -2.0, "LDA": -2.0, "HSE06": -1.9, "methods_agree_on_the_sign": "yes"}, "the polar phase's e33, in C/m²": {"r²SCAN+rVV10": 0.57, "r²SCAN": 0.69, "PBEsol": 0.55, "LDA": 0.42, "HSE06": 0.89, "methods_agree_on_the_sign": "yes"}, "the polar phase's d33 with its plane clamped, in pm/V": {"r²SCAN+rVV10": 1.49, "r²SCAN": 1.99, "PBEsol": 1.46, "LDA": 1.03, "HSE06": 2.99, "methods_agree_on_the_sign": "yes"}, "the tetragonal phase's mean static permittivity": {"r²SCAN+rVV10": -5.2, "r²SCAN": -68.1, "PBEsol": -7.0, "LDA": -2.8, "HSE06": -46.5, "methods_agree_on_the_sign": "yes", "note": "In at least one method the other case's tetragonal cell is far from its pure phase and is stable only as it's held."}, "the monoclinic phase's mean static permittivity": {"r²SCAN+rVV10": 0.0, "r²SCAN": -0.1, "PBEsol": 0.8, "LDA": 0.4, "HSE06": 0.0, "methods_agree_on_the_sign": "too close to tell"}}, "r²SCAN+rVV10_structure_of_the_polar_phase": {"cell_A": [[10.519, 0.0, 0.0], [0.0, 10.006, 0.0], [0.0, 0.0, 10.06]], "fractional_positions": {"Si": "0.9560 0.9922 0.9831; 0.1875 0.1870 0.0179", "Hf": "0.9870 0.9917 0.5070; 0.0148 0.7678 0.7611; 0.0265 0.7597 0.2516; 0.9854 0.4943 0.9927; 0.9909 0.4977 0.4961; 0.0145 0.2648 0.7512; 0.0170 0.2506 0.2497; 0.7610 0.9986 0.7492; 0.7761 0.9906 0.2465; 0.7333 0.7538 0.9958; 0.7359 0.7607 0.4998; 0.7660 0.4960 0.7466; 0.7722 0.4937 0.2518; 0.7398 0.2591 0.9981; 0.7364 0.2615 0.4989; 0.4854 0.9999 0.9951; 0.4889 0.9945 0.4998; 0.5114 0.7619 0.7475; 0.5213 0.7593 0.2495; 0.4867 0.4899 0.9992; 0.4833 0.4951 0.4985; 0.5145 0.2693 0.7525; 0.5227 0.2609 0.2506; 0.2661 0.0070 0.7491; 0.2720 0.9870 0.2588; 0.2384 0.7584 0.0004; 0.2344 0.7571 0.5083; 0.2671 0.4905 0.7567; 0.2712 0.4883 0.2410; 0.2366 0.2612 0.4961", "O": "0.8572 0.8755 0.8836; 0.8836 0.8587 0.6294; 0.8700 0.8538 0.3729; 0.9174 0.8768 0.1167; 0.9213 0.6064 0.8322; 0.8197 0.5922 0.5685; 0.9355 0.5928 0.3229; 0.8237 0.5976 0.0772; 0.8644 0.3595 0.8709; 0.8886 0.3614 0.6235; 0.8705 0.3543 0.3729; 0.8990 0.3551 0.1202; 0.9356 0.0945 0.8368; 0.8238 0.0982 0.5786; 0.9359 0.0912 0.3316; 0.8242 0.0854 0.0598; 0.6074 0.8965 0.8740; 0.6358 0.8992 0.6238; 0.6205 0.8971 0.3736; 0.6508 0.8899 0.1239; 0.6806 0.6651 0.8165; 0.5678 0.6641 0.5703; 0.6849 0.6586 0.3235; 0.5718 0.6588 0.0722; 0.6225 0.4009 0.8749; 0.6349 0.3987 0.6244; 0.6192 0.3964 0.3755; 0.6505 0.3918 0.1246; 0.6812 0.1640 0.8214; 0.5708 0.1632 0.5687; 0.6926 0.1593 0.3181; 0.5713 0.1605 0.0713; 0.3526 0.8712 0.8757; 0.3839 0.8648 0.6279; 0.3703 0.8532 0.3792; 0.4019 0.8682 0.1245; 0.4261 0.6055 0.8294; 0.3227 0.5953 0.5807; 0.4320 0.5927 0.3219; 0.3228 0.5950 0.0739; 0.3759 0.3651 0.8722; 0.3844 0.3584 0.6236; 0.3663 0.3576 0.3762; 0.4077 0.3732 0.1373; 0.4330 0.0978 0.8183; 0.3209 0.0963 0.5732; 0.4373 0.0929 0.3220; 0.3072 0.1006 0.0736; 0.0869 0.9002 0.9081; 0.1348 0.8962 0.6412; 0.1194 0.8941 0.3875; 0.1652 0.8642 0.1486; 0.1773 0.6670 0.8254; 0.0668 0.6624 0.5812; 0.1848 0.6503 0.3382; 0.0821 0.6336 0.0895; 0.1058 0.4117 0.8583; 0.1383 0.3949 0.6160; 0.1159 0.3922 0.3595; 0.1584 0.3276 0.1023; 0.1817 0.1680 0.8544; 0.0773 0.1526 0.5894; 0.1810 0.1519 0.3279; 0.0565 0.1077 0.0702"}}, "notes_on_the_results": {"doubts": ["The polar phase's softest strain has a modulus of 57 GPa in r²SCAN+rVV10, 45 GPa in r²SCAN, 53 GPa in PBEsol, 65 GPa in LDA and 38 GPa in HSE06, so the constants d that involve it are uncertain.", "In every method the tetragonal cell has distorted with the cell's own period, and only 53 to 60% of the Hf and Zr that could have eight bonds keep them. That can halve its permittivity.", "In r²SCAN+rVV10 the tetragonal cell would deform if it were wholly free, so its permittivity is only that of a held cell. The other methods weren't tested for that.", "The tetragonal phase's ions don't respond linearly to fields of ±1 MV/cm in r²SCAN+rVV10, so its linear values may hold only for much smaller ones."]}, "run_times": ["one phase's search with PET-MAD, and its r²SCAN+rVV10 relaxations in our DFT code, 6 runs (96 atoms): 340 to 802 s each on 8 vCPUs (AMD EPYC).", "r²SCAN+rVV10 relaxations and responses to fields and strains, for 3 phases, in our DFT code (96 atoms): 4,210 s on 16 vCPUs (AMD EPYC).", "the phases relaxed again in r²SCAN, in our DFT code, with steps from PET-MAD (96 atoms): 557 s on 8 vCPUs (AMD EPYC).", "r²SCAN relaxations and responses to fields and strains, for 3 phases, in our DFT code (96 atoms): 1,838 s on 16 vCPUs (AMD EPYC).", "the phases relaxed again in PBEsol, in our DFT code, with steps from PET-MAD (96 atoms): 178 s on 8 vCPUs (AMD EPYC).", "PBEsol relaxations and responses to fields and strains, for 3 phases, in our DFT code (96 atoms): 1,713 s on 16 vCPUs (Intel Xeon).", "the phases relaxed again in LDA, in our DFT code, with steps from PET-MAD (96 atoms): 286 s on 8 vCPUs (AMD EPYC).", "LDA relaxations and responses to fields and strains, for 3 phases, in our DFT code (96 atoms): 2,294 s on 16 vCPUs (AMD EPYC).", "HSE06 relaxations and responses to fields and strains, for 3 phases, in our DFT code (96 atoms): 482 s on one H200."]}